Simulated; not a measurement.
{"material": "amorphous Ge₂₃Sb₂₃Se₂₉Te₂₅", "nominal_atomic_percent": {"Ge": 23.0, "Sb": 23.0, "Se": 29.0, "Te": 25.0}, "how_its_cells_were_made": "A learned potential (a NEP) cooled 6 melts of about 101 atoms (starting temperature 1200 K) at 0.7 K/ps, under 0.3 GPa, and another, PET-MAD, annealed them. VASP, in r²SCAN+rVV10 without spin, then relaxed each glass's atoms and volume at 0 K. The melts were cooled under a load, which was chosen to bring six trial glasses near their measured densities. So fast a quench leaves more disorder than a real glass has, and the composition may really crystallise or unmix.", "remarks": ["Some of these results are doubtful; see the notes after them."], "cells": 5, "density": {"method": "The volume that VASP's r²SCAN+rVV10 gave after the learned potential's quench.", "known_error": "It was about 4% under the measured density in 32 chalcogenide glasses and films.", "g_per_cm3": 5.31}, "thermal_conductivity": {"method": "Calculated by the harmonic theory of Allen and Feldman, in r²SCAN+rVV10 without spin, by our plane-wave PAW DFT code. That relaxed each cell's atoms again at its volume, to 0.003 eV/Å, and found its force constants by perturbation theory, at 300 eV and Γ. They were interpolated to 4×4×4 wavevectors, with the long-ranged forces of the Born charges. A mode's diffusivity sums its couplings to the others by the heat flux, and we gave that sum's delta function a Gaussian's standard deviation of 0.31 to 0.35 meV, which is four spacings of the lower half of the modes. The modes have Bose–Einstein statistics, and the structure is frozen at every temperature. Anharmonicity, the long free paths of sound waves, any electrons' heat and a film's interfaces are left out.", "known_error": "It usually reads low, and it failed its check on changes. For about 35 chalcogenide glasses and films at room temperature, it gave a median of about 0.75 of the measured value, and 0.6 to 1.15 for eight in ten. Most bulk selenides read about 0.7, as did Ge₂Sb₂Te₅, the best-measured film, while one laboratory's films and two Te-rich glasses mostly read high. It followed the changes among bulk Ge–Ga–Se glasses, but among like tellurides it did worse than assuming none. Other temperatures are unchecked, and many such glasses soften or crystallise below 600 K.", "numerical_tests": "In tests on about ten chalcogenide cells, another k-point moved the value at 300 K by up to 4%, and the recommended 500 eV by about 1% at most. Leaving out the Born charges' forces lowered it by 2 to 6%. VASP's force constants, with our own sum, gave 7% more in one cell. Twice the atoms moved GeSe₂'s by −1 ± 3%.", "cautions": ["Some of these results are doubtful; see the notes after them."], "at_300_k_w_per_m_k": 0.153, "its_standard_error_over_the_cells": 0.006, "by_cell_at_300_k_w_per_m_k": {"1": 0.151, "2": 0.158, "3": 0.13, "4": 0.158, "5": 0.169}, "thermal_diffusivity_at_300_k_mm2_per_s": 0.119, "by_temperature_w_per_m_k": {"100 K": 0.142, "150 K": 0.148, "200 K": 0.151, "250 K": 0.152, "300 K": 0.153, "400 K": 0.154, "500 K": 0.154, "600 K": 0.154}, "notes_on_the_results": {"cautions": ["In cell 1, some interpolated modes away from Γ are imaginary, and are left out."]}}, "minimum_thermal_conductivity": {"method": "Cahill and Pohl's formula, for comparison, with the speeds of sound from Voigt's averages of VASP's r²SCAN+rVV10 elastic constants. For those a learned potential proposed how the ions follow a strain.", "known_error": "It reads high. For about 35 chalcogenides, the value at 300 K was a median 1.3 times the measured one, and 1.1 to 2.1 for eight in ten. Such cells' Young's moduli average about 14% under the measured ones, so the speeds are probably a little low.", "longitudinal_and_transverse_speeds_km_per_s": [2.36, 1.26], "at_300_k_w_per_m_k": 0.27, "at_high_temperature_w_per_m_k": 0.27}, "thermodynamics": {"method": "Our harmonic sums over the same r²SCAN+rVV10 modes of our DFT code, at constant volume.", "known_error": "They weren't checked against measurements. They leave out anharmonicity, expansion, the glass transition and the configurational entropy.", "heat_capacity_j_per_g_k": {"100 K": 0.193, "150 K": 0.22, "200 K": 0.232, "250 K": 0.238, "300 K": 0.242, "400 K": 0.246, "500 K": 0.247, "600 K": 0.248}, "vibrational_entropy_at_300_k_j_per_k_and_mole_of_atoms": 45.1, "zero_point_energy_mev_per_atom": 21.9}, "vibrations": {"method": "Our sums over the same harmonic r²SCAN+rVV10 modes and Allen–Feldman diffusivities of our DFT code, with the cells pooled. A participation ratio is 1 where all atoms share a mode's energy equally.", "known_error": "They weren't checked against measurements. In four cells of various glasses, VASP's wavenumbers agreed within about 5 cm⁻¹ (root mean square). So small a cell describes the lowest band poorly, and overstates a localised mode's participation ratio.", "columns": ["per cent of the modes", "their mean diffusivity in mm²/s", "per cent of the conductivity at 300 K", "their mean participation ratio at Γ", "per cent of the infrared intensity at Γ, by the Born charges of every cell"], "by_wavenumber_per_cm": {"0 to 20": [2.6, 0.501, 11.3, 0.36, 0.6], "20 to 40": [9.9, 0.285, 24.5, 0.46, 3.5], "40 to 60": [13.2, 0.202, 23.1, 0.47, 5.5], "60 to 80": [13.4, 0.144, 16.7, 0.45, 7.3], "80 to 100": [10.5, 0.106, 9.7, 0.38, 8.6], "100 to 120": [7.1, 0.07, 4.3, 0.28, 9.5], "120 to 140": [5.8, 0.049, 2.5, 0.19, 11.8], "140 to 160": [8.7, 0.047, 3.4, 0.2, 12.8], "160 to 180": [6.9, 0.034, 1.9, 0.16, 9.7], "180 to 200": [5.8, 0.024, 1.1, 0.12, 7.6], "200 to 220": [5.6, 0.02, 0.9, 0.09, 7.3], "220 to 240": [3.7, 0.012, 0.3, 0.07, 5.3], "240 to 260": [2.7, 0.007, 0.1, 0.05, 4.2], "260 to 280": [2.4, 0.005, 0.1, 0.04, 3.7], "280 to 300": [1.3, 0.005, 0.0, 0.04, 2.5], "300 to 320": [0.2, 0.001, 0.0, 0.02, 0.3]}}, "dielectric_response": {"method": "Perturbation theory in r²SCAN+rVV10 by our DFT code, on one shifted k-point, with the ions' part from the harmonic modes at Γ. One soft mode can dominate that part in a cell, so these are medians over every cell.", "known_error": "These weren't checked against measurements, and defect levels in a quenched cell's gap can inflate them. In 99 chalcogenide cells the electronic constant was a median 6% above that of a method in VASP, and the static one 9%. In every cell, the program warned that the k-points may be too few for this response.", "electronic_dielectric_constant": 15.0, "static_dielectric_constant": 35.8, "mean_born_charges_e": {"Ge": 2.16, "Sb": 2.61, "Se": -2.25, "Te": -1.9}}, "notes_on_the_results": {"remarks": ["1 of the 6 melts ended with crystallites or stacked layers, and is left out."]}, "run_times": ["r²SCAN+rVV10 relaxation, perturbation theory with a field and Allen–Feldman sums in our DFT code, 5 runs (96 to 104 atoms): 937 to 3,468 s each on 16 vCPUs (AMD EPYC)."]}